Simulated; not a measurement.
{"formula": "Fe2CrGa", "space_group": "F-43m", "property": "relaxed structure and formation energy", "method": {"name": "r²SCAN", "program": "dft", "known_error": "On magnetic metals in our tests, it missed measured formation enthalpies by 0.08 eV per atom and volumes by 2% on average. Its competing phases and elements may have used any of our builds. Put on one zero, their energies agreed within 0.13 meV per atom in nine of ten, but about one magnetic run in fifty ended in another state."}, "notes": ["A learned potential took the relaxation's first steps, and DFT finished it. No distortion of lower symmetry was looked for, except any that an order of spins or orbitals brings, so the crystal may be unstable against one.", "The hull is built from a list of measured and predicted phases of these elements, in the same method. Most of those were relaxed by a learned potential and then loosely by DFT, which in a few left the potential's cell as it was.", "In our tests the cohesive energies of 22 transition metals missed by 0.4 eV per atom on average, and a compound carries its elements' errors in proportion.", "The states at the Fermi level are averaged over about 0.1 eV.", "A label such as Fe1 counts that element's sites, in the structure's order.", "r²SCAN puts the magnetic metals Cr, Fe and Co too low in energy beside many of their compounds, so one that has been made can seem unstable, most of all where that element is among its competing phases. In our tests, the formation energies of CoSb, Co₂P, Zr₂Co, HfCo₂, FeGe, FeSi and Cr₃Si lay about 0.1 to 0.2 eV per atom above measured ones, but those of Pt's alloys with Cr or Fe (CrPt₃, FePt, FePt₃ and Fe₃Pt) lay about as far below.", "r²SCAN can give a metal moments that are too large, or that the real one lacks, and can choose the wrong order."], "structure": {"cell": {"a": 5.875}, "sites": [["Fe", "4a", 0, 0, 0], ["Fe", "4c", 0.25, 0.25, 0.25], ["Cr", "4b", 0.5, 0.5, 0.5], ["Ga", "4d", 0.75, 0.75, 0.75]], "relaxed_in": "r²SCAN", "before_relaxation": {"source": "a calculated one from the Open Quantum Materials Database", "space_group": "F-43m", "cell": {"a": 5.799}, "sites": [["Fe", "4a", 0, 0, 0], ["Fe", "4c", 0.25, 0.25, 0.25], ["Cr", "4b", 0.5, 0.5, 0.5], ["Ga", "4d", 0.75, 0.75, 0.75]]}}, "values": {"formation_energy_eV_per_atom": 0.003, "energy_above_hull_meV_per_atom": 111, "cohesive_energy_eV_per_atom": 3.91, "band_gap_eV": 0.0, "states_at_fermi_level_per_eV_per_atom": 0.8, "unenhanced_sommerfeld_coefficient_mJ_per_K2_per_mol_of_atoms": 1.88, "density_g_per_cm3": 7.65, "volume_Å3_per_atom": 12.67, "magnetic_order": "ferrimagnetic", "kind_of_order_is_decided_in_this_method": true, "net_moment_μB_per_formula_unit": 1.93, "dimensions_of_bonding": 3, "is_polar": false, "nearest_neighbours_Å": {"Fe–Cr": 2.54, "Fe–Ga": 2.54}, "neighbours": {"Fe1": "4 Ga at 2.54 Å, 4 Fe at 2.54 Å and 6 Cr at 2.94 Å", "Fe2": "4 Cr at 2.54 Å, 4 Fe at 2.54 Å and 6 Ga at 2.94 Å", "Cr": "10 Fe (4 at 2.54 and 6 at 2.94 Å) and 4 Ga at 2.54 Å", "Ga": "10 Fe (4 at 2.54 and 6 at 2.94 Å) and 4 Cr at 2.54 Å"}, "lowest_mixture_of_other_formulas": [{"formula": "Fe3Ga", "space_group": "Pm-3m", "share_of_atoms": 0.667, "formation_energy_eV_per_atom": -0.126, "structure_is_from": "the Materials Project"}, {"formula": "Cr4Ga", "space_group": "I4/m", "share_of_atoms": 0.278, "formation_energy_eV_per_atom": -0.062, "structure_is_from": "Alexandria"}, {"formula": "CrGa", "space_group": "P4/mmm", "share_of_atoms": 0.056, "formation_energy_eV_per_atom": -0.126, "structure_is_by_analogy": true}], "energy_above_that_mixture_meV_per_atom": 111}, "measured": ["Measured on Fe2CrGa (L2_1, Fm-3m): saturation moment per atom 0.65 μB.", "Measured on CrGaFe2 (Fm-3m): volume 12.35 Å³/atom (diffraction)."], "notes_on_the_results": {"notes": ["The formation energy is relative to ferromagnetic bcc Fe, antiferromagnetic bcc Cr and α-Ga.", "Another structure of this formula, one from the Materials Project in space group Fm-3m, lies 78 meV per atom above the crystal."]}, "run_times": {"relaxation_and_ground_state": ["The learned potential PET-OMat, first guess at the structure, which DFT may not use (4 atoms): 16 s on 4 vCPUs (AMD EPYC).", "r²SCAN single point, 18 runs: from 6 s (4 atoms, 9×9×9 k-mesh, light settings) to 29 s (8 atoms, 432 k-points, spin-polarised, light settings) on 4 vCPUs (Intel Xeon), summing to 4.0 min.", "r²SCAN relaxation, 2 runs (4 atoms, 9×9×9 k-mesh, spin-polarised, 5 steps): 15 to 17 s each on 4 vCPUs (Intel Xeon).", "r²SCAN relaxation, 3 runs (spin-polarised): from 11 s (4 atoms, 16×16×16 k-mesh, 4 steps) to 19 s (8 atoms, 392 k-points, 6 steps) on 16 vCPUs (Intel Xeon), summing to 44 s.", "r²SCAN single point with band energies (4 atoms, 16×16×16 k-mesh, bands at 145 k-points, spin-polarised): 29 s on 4 vCPUs (Intel Xeon).", "Together these used 33 vCPU-minutes."]}}